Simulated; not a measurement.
{"formula": "PbZrO3", "space_group": "Cm", "property": "refractive index and optical absorption", "method": {"name": "r²SCAN by independent particles, moved to HSE06's gap, without excitons, local fields, phonons or spin–orbit coupling", "program": "dft", "known_error": "In our tests on 54 crystals with direct gaps over 1.2 eV, it missed the refractive index measured below the gap by 3% on average, while Abbe numbers were about a quarter too high, and absorption near the edge was often only half the measured."}, "notes": ["If p, d or f levels of Pb form a band edge, spin–orbit coupling mixes them, which can brighten a weak or forbidden transition, though not one that parity forbids, and can shrink the spread between polarisations.", "The onsets share the error of HSE06's gap. In our tests on 56 compounds of Tl, Pb or Bi, HSE06 without spin–orbit coupling missed the measured gap by 0.5 eV on average, and was usually too wide.", "Coordinates of k are in the reciprocal axes of the conventional cell.", "The remaining notes are on the crystal's structure and ground state.", "The gap in r²SCAN is typically 20 to 30% too narrow, by our tests.", "With spin–orbit coupling a gap in r²SCAN is usually too narrow, so it needn't be nearer the real one than the gap without."], "caution": "Some of these results are doubtful; see the notes after them.", "values": {"refractive_index_at_long_wavelengths": 2.3, "electronic_permittivity": 5.29, "refractive_index_at_589_nm": 2.38, "refractive_index_at_589_nm_by_polarisation": {"at 42° from a": 2.36, "at 42° from c": 2.39, "along b": 2.4}, "birefringence_at_long_wavelengths": 0.034, "birefringence_at_589_nm": 0.038, "abbe_number": 22, "onset_of_direct_absorption_at_1_per_μm_eV": 3.86, "onset_above_band_gap_eV": 0.2, "onset_of_direct_absorption_at_10_per_μm_eV": 4.68, "direct_absorption_at_589_nm_per_μm": 0, "efficiency_of_an_ideal_solar_cell_0.5_μm_thick_by_direct_absorption_percent": 0.2}, "measured": ["Measured on PbZrO3 (Pbam): electronic permittivity 4.8.", "Measured on PbZrO3 (Pbam): refractive index 2.2 (at 589 nm, greatest principal value).", "Measured on PbZrO3 (Pbam): refractive index 2.18 (at 589 nm, middle principal value).", "Measured on PbZrO3 (Pbam): refractive index 2.16 (at 589 nm, least principal value)."], "structure": {"cell": {"a": 8.39, "b": 8.267, "c": 4.203, "beta": 90.6}, "sites": [["Pb", "2a", 0, 0, 0], ["Pb", "2a", 0.4837, 0, 0.9485], ["Zr", "4b", 0.2133, 0.2505, 0.5209], ["O", "2a", 0.1613, 0, 0.5526], ["O", "2a", 0.7129, 0, 0.5795], ["O", "4b", 0.1873, 0.233, 0.0392], ["O", "4b", 0.4516, 0.2193, 0.5635]], "relaxed_in": "r²SCAN", "starting_structure": "a calculated one from the Materials Project"}, "ground_state": {"method": "r²SCAN", "program": "dft", "energy_above_hull_meV_per_atom": 38, "magnetic_order": "none"}, "notes_on_the_results": {"notes": ["Every transition is moved up by 0.57 eV, which makes the least direct gap 3.66 eV, as in HSE06. That is also its band gap.", "The transition across r²SCAN's least direct gap, at the zone-boundary point k = (1, 0, 0), is weak: its Kane energy 2|p|²/m is 0.06 eV, as a mean over polarisations. The first transition at that point whose mean Kane energy is 1 eV or more lies 0.16 eV higher.", "Some polarisation reaches 1 per μm at 3.81 eV, and at 4.29 eV all of them do, a spread of 0.48 eV. The first polarisation lies along a and the last at 3° from c, 88° apart.", "Up to 11 eV, the mean ε₂, smoothed, has peaks of 10 at 6.3 eV and 4.4 at 10.0 eV.", "Spin–orbit coupling, which is left out, narrows the least direct gap by 0.25 eV, and may move the onsets by as much.", "The remaining notes are on the crystal's structure and ground state.", "The crystal's relaxation began in space group Pm with 20 atoms in the primitive cell, and ended within 0.03 Å of the higher symmetry of space group Cm."]}, "run_times": {"this_property": ["HSE06 single point with band energies (10 atoms, 45 k-points, bands at 6 k-points): 29 s on 16 vCPUs (Intel Xeon).", "r²SCAN single point with independent-particle optics, 2 runs (10 atoms, 128 k-points): 21 s (1 k-point for the optics, 27 empty bands) and 4.8 min (42 empty bands) on 4 vCPUs (AMD EPYC).", "Together these used 28 vCPU-minutes."]}}